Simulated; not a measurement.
{"formula": "LaNCl3", "space_group": "P-1", "property": "relaxed structure and formation energy", "method": {"name": "r²SCAN+rVV10", "program": "dft", "known_error": "On layered crystals in our tests, it missed measured formation enthalpies by 0.08 eV per atom and volumes by 1.9% on average. Its competing phases and elements may have used any of our builds. Put on one zero, their energies agreed within 0.13 meV per atom in nine of ten, but about one magnetic run in fifty ended in another state."}, "notes": ["The hull is built from a list of measured and predicted phases of these elements, in the same method. Most of those were relaxed by a learned potential and then loosely by DFT, which in a few left the potential's cell as it was.", "A label such as Cl1 counts that element's sites, in the structure's order.", "The formation energy is relative to double hcp La, N₂ molecules and Cl₂ molecules.", "Our list of phases has no other structure of this formula, so none was compared.", "The gap of a halide in r²SCAN+rVV10 is typically 25 to 35% too narrow, by our tests."], "caution": "Some of these results are doubtful; see the notes after them.", "values": {"formation_energy_eV_per_atom": -2.201, "energy_above_hull_meV_per_atom": 105, "cohesive_energy_eV_per_atom": 4.79, "band_gap_eV": 4.51, "gap_is_direct": false, "least_direct_gap_eV": 4.61, "density_g_per_cm3": 2.97, "volume_Å3_per_atom": 28.99, "magnetic_order": "none", "dimensions_of_bonding": 2, "is_polar": false, "nearest_neighbours_Å": {"N–N": 1.09, "La–Cl": 2.79}, "neighbours": {"La": "7 Cl (1 at 2.79, 3 at 2.80 and 3 at 2.95 Å)", "N": "1 N at 1.09 Å", "Cl1": "2 La at 2.79 and 2.80 Å (106° apart)", "Cl2": "3 La at 2.95 Å", "Cl3": "2 La at 2.80 Å (104° apart)"}, "lowest_mixture_of_other_formulas": [{"formula": "LaCl3", "space_group": "P6_3/m", "share_of_atoms": 0.8, "formation_energy_eV_per_atom": -2.871, "structure_is_from": "the Materials Project"}, {"formula": "N2", "space_group": "P4_2/mnm", "share_of_atoms": 0.2, "formation_energy_eV_per_atom": -0.047, "structure_is_from": "the Materials Project"}], "energy_above_that_mixture_meV_per_atom": 105}, "structure": {"cell": {"a": 4.407, "b": 8.58, "c": 8.568, "alpha": 69.79, "beta": 76.61, "gamma": 74.9}, "sites": [["La", "2i", 0.1524, 0.2637, 0.4235], ["N", "2i", 0.1289, -0.0225, -0.0049], ["Cl", "2i", -0.026, 0.3816, 0.703], ["Cl", "2i", 0.3434, 0.9282, 0.3698], ["Cl", "2i", 0.2758, 0.6858, 0.7928]], "relaxed_in": "r²SCAN+rVV10", "before_relaxation": {"source": "a calculated one from the Alexandria database", "space_group": "P-1", "cell": {"a": 4.479, "b": 8.57, "c": 9.929, "alpha": 74.76, "beta": 84.73, "gamma": 74.92}, "sites": [["La", "2i", 0.1325, 0.2587, 0.4371], ["N", "2i", 0.0701, 0.0373, 0.0152], ["Cl", "2i", 0.019, 0.3924, 0.6695], ["Cl", "2i", 0.3132, 0.9201, 0.3909], ["Cl", "2i", 0.3499, 0.7049, 0.7387]]}}, "notes_on_the_results": {"notes": ["DFT reaches this structure both by itself and after a learned potential has taken the relaxation's first steps. No distortion of lower symmetry was looked for, except any that an order of spins or orbitals brings, so the crystal may be unstable against one.", "The crystal's relaxation moved far from the starting structure.", "Through its 7 Cl, La shares edges with 5 La. That count leaves out N.", "The strongest bonds, judged by their lengths, form layers and separate N₂ groups, and the shortest contact between those is N–Cl at 3.33 Å.", "No moments survive from a start with parallel spins.", "The band gap is indirect, from a point near k = (−0.42, 0.3, 0.27) to Γ. The least direct gap lies at a point near k = (0.17, 0.08, 0.07). Here k is in the reciprocal axes of the conventional cell."]}, "run_times": {"relaxation_and_ground_state": ["The learned potential PET-MAD, first guess at the structure, which DFT may not use (10 atoms): 12 s on 4 vCPUs (Intel Xeon).", "r²SCAN+rVV10 single point, 2 runs (10 atoms, spin-polarised): 6 s (36 k-points) and 9 s (30 k-points) on 16 vCPUs.", "r²SCAN+rVV10 relaxation, 5 runs (10 atoms): from 6 s (45 k-points, 2 steps) to 12 s (140 k-points, 2 steps) on 16 vCPUs, summing to 42 s.", "r²SCAN+rVV10 single point with band energies, 2 runs (10 atoms, 45 k-points): 6 s (bands at 153 k-points) and 14 s (bands at 60 k-points) on 16 vCPUs.", "Together these used 21 vCPU-minutes."]}}